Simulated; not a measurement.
{"step": "CH2C* → CH2* + C*", "face": "IrSi(011)", "about": "Part of a network of reactions for the thermal atomic layer deposition of IrSi on itself. The slab was cut from the crystal at rev-vdW-DF2's lattice (a = 5.556, b = 3.295, c = 6.265 Å), and is 7.4 Å thick, with its lowest 50% of atoms held and Si outermost. In rev-vdW-DF2 it had the lowest surface energy, by only 1 to 3%, of 38 endings of 9 low-index faces that aren't polar, each in its smallest cell, at chemical potentials midway between those of the film's equilibria with its two neighbouring solids. In rev-vdW-DF2's tests of this slab with Cl, CO and an adatom, a finer k-mesh than the energies' moved an energy of adsorption by up to 0.03 eV (1.6%), and more held layers by 0.07 eV (4.1%), where the percentages are of those energies' mean size.", "method": "Plane-wave PAW DFT in our DFT code. rev-vdW-DF2 made the structures and vibrations, from starts that learned potentials proposed, and r²SCAN+rVV10, optB88-vdW and RPBE are single points on those structures. optB88-vdW is close kin to rev-vdW-DF2, so their agreement shows little, and RPBE has no dispersion, so it binds large fragments too weakly. A star marks what is adsorbed. Each fragment is alone in its cell on a clean face, where a film that grows is crowded and rough. Energies are electronic, with no zero-point energy unless they say so. The slab is Ir48Si48, with its lowest 48 atoms held, in a cell of 1.57 nm² by 22.5 Å, with a dipole correction. Its k-mesh is 2×2 shifted for structures and 2×2 shifted for energies, which are extrapolated from a Gaussian smearing of 0.2 eV. Each energy had a search for lower electronic states. rev-vdW-DF2's also tested for a magnet, and the other methods have spin only where it found one. Wavenumbers are with the slab held still, so by the reduced mass the stretch of a bond to one of its atoms is too low, by up to about half where that atom is much the lighter. Reactants and products are each at their lowest found, and apart, from runs that aren't among those timed here. Atoms count as bonded within 1.22 times the sum of their covalent radii plus 0.1 Å, and hollows of different stacking aren't told apart.", "search": "The learned potential PET-MAD began 18 scans and 40 guesses with the bonds half made, and refined the lowest, which it also tried at 24 other places. Another learned potential climbed from 32 copies of the lowest tops. DFT tried 2 of the lowest paths, and a lower one may exist. Moves between sites and conformers are taken to be faster than the step. One calculator jumped between all these structures, which is the likely cause of any warning on its trajectory's energy.", "known_errors": ["Against 15 barriers of small molecules on Ru, Rh, Ir and NiAl, derived from measurements (three are those of functionals that match molecular beams, one of them RPBE), the mean absolute error was 0.41 eV (46% of the mean size) in rev-vdW-DF2, 0.50 (55%) in r²SCAN+rVV10, 0.35 (39%) in optB88-vdW and 0.16 (18%) in RPBE. On average rev-vdW-DF2 put the 7 from the gas 0.56 eV (77%) too low, the 5 splittings on the surface 0.29 eV (31%) too low and the 3 recombinations 0.28 eV (22%) too high. In rev-vdW-DF2, 29 differences between them of over 0.2 eV (0.87 on average) were 58% off, and 86% had the right sign. So rev-vdW-DF2 missed our pass mark (0.2 eV and 25%, with differences under 50% off and 85% right in sign). RPBE met it. Trends between faces are barely tested. No measured case had a halogen, a precursor or a large ligand, or was on Mo or a silicide.", "A random 162 steps were searched again on PET-MAD alone, about three times as hard and from another seed. In rev-vdW-DF2 its top was over 0.1 eV lower (about 14% of a typical barrier) in 24, and that much higher in 11. Only 10 of the lower ones were converged saddles that lead to the products, and those were at most 0.5 eV lower.", "As a test of the program alone, VASP made r²SCAN+rVV10 single points on the same structures for 1099 steps of smaller fragments without spin. Its barriers differed from our DFT code's by a mean 0.004 eV (0.6% of their mean size), and by at most 0.03."], "outcome": "The top is a saddle that was converged on DFT's forces, with a negative curvature along its mode. DFT relaxations from its two sides gave the structures before and after it. Those could stop at 0.05 eV/Å, so either may be a shelf and no true minimum.", "top_above_the_reactants_eV": {"rev-vdW-DF2": 1.99, "r²SCAN+rVV10": 2.02, "optB88-vdW": 1.99, "RPBE": 2.01, "range": "0.03 eV, 1% of their mean size (0.03 eV without RPBE)"}, "reaction_energy_eV": {"rev-vdW-DF2": 1.13, "r²SCAN+rVV10": 0.81, "optB88-vdW": 1.29, "RPBE": 1.22, "range": "0.48 eV, 43% of their mean size (0.48 eV without RPBE)", "signs": "agree"}, "rates": {"about": "By transition-state theory, at kT/h over the highest in free energy of the top and the two sides, with no tunnelling, diffusion or count of equivalent paths. Where two fragments meet, a constant is per site, and is to be multiplied by both coverages. The adsorbate's atoms vibrate harmonically on a rigid slab, with imaginary modes and those under 50 cm⁻¹ raised to that, which understates the entropy of what is loosely bound.", "°C": [200, 300, 400], "forward": {"rev-vdW-DF2_zero_point_change_to_the_top_eV": -0.07, "rev-vdW-DF2_prefactor_over_the_top_at_300_°C_per_s": "9.0e+12", "log10_rate_constant_per_s": {"rev-vdW-DF2": [-7.6, -4.0, -1.4], "r²SCAN+rVV10": [-7.9, -4.2, -1.6], "optB88-vdW": [-7.6, -4.0, -1.4], "RPBE": [-7.8, -4.1, -1.5], "range": [0.3, 0.2, 0.2], "range_without_RPBE": [0.3, 0.2, 0.2]}}, "backward": {"rev-vdW-DF2_zero_point_change_to_the_top_eV": -0.03, "rev-vdW-DF2_prefactor_over_the_top_at_300_°C_per_s": "7.4e+12", "log10_rate_constant_per_s": {"rev-vdW-DF2": [3.9, 5.5, 6.6], "r²SCAN+rVV10": [0.3, 2.6, 4.1], "optB88-vdW": [5.7, 6.9, 7.9], "RPBE": [4.8, 6.2, 7.2], "range": [5.4, 4.3, 3.8], "range_without_RPBE": [5.4, 4.3, 3.8]}}}, "in_rev-vdW-DF2": {"apart": {"CH2C*": "C to 2 Ir and 1 Si; C to 1 Si", "CH2*": "C to 1 Ir and 1 Si", "C*": "C to 2 Ir and 2 Si"}, "along_the_path": {"before": {"eV_against_the_top_on_the_structures_mesh": -1.81, "parting_C1–C2_Å": 1.45, "bonded": "C to 2 Ir; C to 1 Si"}, "top": {"eV_against_the_top_on_the_structures_mesh": 0.0, "parting_C1–C2_Å": 2.03, "bonded": "C to 2 Ir; C to 1 Ir and 1 Si"}, "after": {"eV_against_the_top_on_the_structures_mesh": -0.07, "parting_C1–C2_Å": 2.46, "bonded": "C to 2 Ir; C to 1 Ir and 1 Si"}}, "at_the_top": {"bonds_to_the_slab_Å": {"C1–Ir(s)": [1.91, 1.94], "C2–Si(s)": [1.87], "C2–Ir(s)": [2.29]}, "own_bonds_Å": {"C2–H3": 1.1, "C2–H4": 1.09}, "bader_charge_e": -0.92, "bader_charges_e": {"C1": -0.31, "C2": -0.77, "H3": 0.09, "H4": 0.07}, "work_function_eV": {"clean": 4.95, "with_it": 4.82}, "d_band_centre_of_the_bonded_atoms_when_clean_eV": -2.11, "largest_move_of_a_slab_atom_Å": 0.43, "wavenumbers_cm-1": "259i 244 289 452 560 624 701 880 906 1311 2970 3104", "structure_Å": "C1 0.00 0.00 1.02; C2 -0.70 1.84 1.54; H3 0.37 1.97 1.78; H4 -1.34 1.64 2.40; Ir(s) 1.23 -0.34 -0.40; Ir(s) -1.31 0.59 -0.28; Si(s) -1.15 3.05 0.18"}}, "run_times": ["a search for a fragment's poses with the learned potential PET-MAD (100 atoms): 243 s on 16 vCPUs (Intel Xeon).", "a search for a step's saddles with the learned potential PET-MAD (100 atoms): 864 s on 16 vCPUs (Intel Xeon).", "rev-vdW-DF2 search for a saddle and its ends in our DFT code, with the learned potential PET-MAD choosing the steps (100 atoms): 721 s on 16 vCPUs (AMD EPYC).", "rev-vdW-DF2 relaxation of a slab in our DFT code (96 atoms): 55 s on 16 vCPUs (AMD EPYC).", "rev-vdW-DF2 single point on a slab in our DFT code, with a search for lower electronic states, 3 runs (96 to 100 atoms): 24 to 1,324 s each on 16 vCPUs (AMD EPYC, Intel Xeon).", "r²SCAN+rVV10 single point on a slab in our DFT code, with a search for lower electronic states, 2 runs (96 to 100 atoms): 114 to 126 s each on 16 vCPUs (AMD EPYC).", "optB88-vdW single point on a slab in our DFT code, with a search for lower electronic states, 2 runs (96 to 100 atoms): 24 to 44 s each on 16 vCPUs (AMD EPYC).", "RPBE single point on a slab in our DFT code, with a search for lower electronic states, 2 runs (96 to 100 atoms): 22 to 26 s each on 16 vCPUs (AMD EPYC).", "searches for saddles and their ends with a learned potential, and not DFT (100 atoms): 20 s on one shared H100.", "rev-vdW-DF2 force constants of an adsorbate by finite differences in our DFT code (100 atoms): 398 s on 16 vCPUs (AMD EPYC)."]}